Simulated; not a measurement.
{"property": "capture of carriers at a defect's level", "host": "monoclinic HfO₂", "formula": "HfO2", "space_group": "P2_1/c", "defect": "Ba on a site of Hf next to Y on a site of Hf", "symbol": "Ba_Hf–Y_Hf", "level": "(-2/-3)", "method": "Every value is calculated by DFT, and not measured, in our plane-wave PAW DFT code. Each is under its method's name: the screened hybrid HSE06; DD-r²SCAN, which is r²SCAN with a share of 1/ε∞ = 0.22 of unscreened exact exchange; the middle-range hybrid HISS; or plain r²SCAN, whose gap is too narrow. The cell has 144 sites, on r²SCAN's lattice, with one mean-value k-point and smooth cutoffs centred on 510 eV (HSE06 and HISS) and 540 eV (DD-r²SCAN and r²SCAN). Each charge's start came from a search of many sites, shapes and spins in r²SCAN and HSE06, on an earlier build. HSE06 relaxed those starts. To find two states that a downhill path joins, one charge's structure is then given the other charge and relaxed. Each method relaxed both states at those spins, and followed each along the line through the minima, with closed shells kept unpolarised. Lower electronic states were searched for at both minima's structures, and not at the other points. The points take a looser SCF tolerance than the default, which moved a test's energy by under 0.2 meV. Where the carrier leaves its orbital on the defect, the difference of the two curves is extended as a straight line. Levels have Kumagai and Oba's correction (Phys. Rev. B 89, 195205), and count from that method's own band edges. The ions beyond the cell are added, as a second vibration that a point charge displaces, to the relaxation energies, Huang–Rhys factors, light, barriers and cross-sections. Cross-sections follow Alkauskas, Yan and Van de Walle (Phys. Rev. B 90, 075202), on each method's anharmonic curves. All take HSE06's electron–phonon coupling with the bands within 26 meV of the edge, uncorrected for the cell's charge, and a point charge's Sommerfeld factor at HSE06's harmonic mean mass. That analysis is by our own code. There is no spin–orbit coupling, dispersion term, vibrational entropy or narrowing of the gap by vibrations.", "lab_check": {"result": "This kind missed most of the marks that were set before it was compared with measurements. Only its levels passed. The figures are HSE06's, mostly for Si, Ge and GaN, and no gate oxide or silicon nitride was checked.", "levels": "Passed in HSE06 and DD-r²SCAN, and missed in the other two. 55 of 57 were found, and missed by 0.13 eV on average (10% of the gap), and by up to 0.67. DD-r²SCAN's missed by 0.13, HISS's by 0.18 and r²SCAN's by 0.28. Differences within a host missed by 0.14 eV, which is 90% of their mean size, though those over 0.2 eV had the right sign in 93% of pairs. The only three in oxides (Ga₂O₃ and ZnO) were all about 0.4 eV too shallow (34 to 71% of their depth). HSE06's gaps of GaN and AlN are 8% too narrow, and the other hybrids' 5 to 16% too wide. Oxides' gaps may be further off.", "relaxation_energies": "Missed. 20 were too large by 0.17 eV on average (53% of the measured mean), as an offset and not a factor, and the other hybrids' were larger still. In GaN about 0.07 eV of that comes from how the measured ones are defined. Changes within a host were good to 28%, and those over 0.1 eV had the right sign in 96% of pairs. Ten phonon energies were 37% too low, largely as they leave out the ions beyond the cell.", "light": "Missed. All 16 energies were too low, by 0.45 eV on average (17%; DD-r²SCAN's missed by 12% and HISS's by 11%) and by up to 1.3 in ZnO, though changes over 0.2 eV within a host all had the right sign. Ten widths in GaN were within 11% on average, but their order was unreliable.", "cross_sections": "Missed badly. 30 of 44 got a value. The 16 that release under three times their relaxation energy were off by a median factor of 10, and by up to 10⁵. The other 14 were off by a median factor of about 6,000, and by up to 10¹⁰ or more, nearly all too low, as were all 7 at attractive centres.", "barriers": "Missed. The cross-sections' own had a value for only 11, which missed by 0.02 eV on average, or as much as their size. Of the 16 classical barriers on the curves, 8 were under 0.1 eV, and the rest were 0.12 to 2.3 eV. So a high barrier or a small cross-section here doesn't show that the real capture is slow."}, "known_error": "A random sample, of 69 levels of 25 defects, was repeated in HSE06 in a cell about twice as large, at one k-point. In gaps over 2 eV the levels moved by 0.3% of the gap on average, the relaxation energies by 1.5% of their mean and the barriers by 5% of theirs. In narrower gaps those were 1.3%, 7% and 27%, the last mostly in a few cases. Cross-sections typically moved under twofold, but at worst by over 10⁵ (in Ge). By the later, fuller set of those repeats, about one in nine distances between the minima, and one in seven Huang–Rhys factors, moved by 10% or more. Searching 26 crossings in all coordinates changed their barriers by about 20% of their mean, and lowered 5 by over 0.1 eV. In a small cell, VASP's HSE06 repeated 172 sums of the two relaxation energies to 0.3% of their mean in the wider gaps, and to 0.5% in the narrower. In one more it ended in another electronic state, and was 55% higher. A barrier that rests on an extended curve is rough. Searching 61 defects again, with three times the random moves, found a lower state at 7 of their 183 stable charges (4%).", "definitions": "Q is the mass-weighted distance along the straight line from the higher charge's minimum (x = 0) to the lower's (x = 1). A charge's relaxation energy is its energy at the other's structure above its own minimum. Its phonon energy is from the cell's curvature along Q about that minimum, and its Huang–Rhys factor counts the phonons in its relaxation. A barrier on the curves is the least classical energy at which the two states meet, with the carrier at its band's edge. Tunnelling or a crossing off the line can make a real activation energy far lower, and a repulsive centre's field adds to it. Marcus's is (released − λ)²/4λ, for the mean relaxation energy λ, where the two are within twofold. A capture is inverted if it releases more than the final charge's relaxation energy. Light's energies are vertical ones, between the level and that band's edge. They're given where they lie in the gap and both charges keep the carrier on the defect, and don't show that it glows. A width is at half height, for a Gaussian. It takes one vibration along the line for all those in the cell, and so is narrower than they would give wherever soft and stiff ones both take part. A cross-section is for direct capture by many phonons alone, into one final structure, and is the coefficient over √(3kT/m), with the density-of-states mass. It leaves out capture through excited or hydrogen-like states, other vibrations, Auger capture and light, so a real one can be far larger. The carrier is taken to be in its band, though many oxides trap holes by themselves. A host's atom between the sites, with an empty site beside it, has sometimes just swung aside by about 1 Å, with its bonds whole. A small v is a vacancy.", "notes_with_values_in_HSE06_unless_they_name_another_method": ["In this host HSE06 traps a hole with no defect, about 0.11 eV from its band's edge. So a defect binds one only by as much as its level is deeper than that.", "Some of these results are doubtful; see the notes after them."], "band_gap_eV": {"HSE06": 5.72, "DD-r²SCAN": 6.58, "HISS": 6.58, "r²SCAN": 4.59}, "level_above_valence_band_eV": {"HSE06": 1.91, "DD-r²SCAN": 2.37, "HISS": 2.42, "r²SCAN": 1.2}, "distance_between_the_minima_u½Å": {"HSE06": 3.14, "DD-r²SCAN": 3.07, "HISS": 3.03, "r²SCAN": 3.0}, "longest_move_of_an_atom_Å": {"HSE06": 0.16, "DD-r²SCAN": 0.17, "HISS": 0.18, "r²SCAN": 0.16}, "part_of_each_relaxation_energy_from_ions_beyond_the_cell_eV": 0.28, "states": [{"charge": -2, "net_spin_μB": 1, "structure_in_HSE06": "One Ba lies 0.36 Å from a 7-fold site of Hf, with 8 O at 2.37 to 3.32 Å. One Y lies on a 7-fold site of Hf, with 7 O at 2.15 to 2.52 Å. Those two atoms are 3.72 Å apart. Of the host's other atoms, these have drawn together: Hf–O from 3.57 to 2.69 Å.", "relaxation_energy_eV": {"HSE06": 1.15, "DD-r²SCAN": 1.23, "HISS": 1.29, "r²SCAN": 0.83}, "phonon_energy_meV": {"HSE06": 29, "DD-r²SCAN": 30, "HISS": 32, "r²SCAN": 27}, "Huang_Rhys_factor": {"HSE06": 33.0, "DD-r²SCAN": 35.0, "HISS": 35.0, "r²SCAN": 24.0}}, {"charge": -3, "net_spin_μB": 0, "structure_in_HSE06": "One Ba lies 0.30 Å from a 7-fold site of Hf, with 7 O at 2.35 to 2.63 Å. One Y lies on a 7-fold site of Hf, with 7 O at 2.12 to 2.47 Å. Those two atoms are 3.71 Å apart. Of the host's other atoms, these have drawn together: Hf–O from 3.57 to 2.65 Å.", "relaxation_energy_eV": {"HSE06": 1.49, "DD-r²SCAN": 1.52, "HISS": 1.56, "r²SCAN": 1.31}, "phonon_energy_meV": {"HSE06": 31, "DD-r²SCAN": 33, "HISS": 33, "r²SCAN": 31}, "Huang_Rhys_factor": {"HSE06": 42.0, "DD-r²SCAN": 41.0, "HISS": 41.0, "r²SCAN": 37.0}}], "electron_capture": {"reaction": "Ba_Hf–Y_Hf(-2) + e⁻ → Ba_Hf–Y_Hf(-3)", "centre": "repulsive", "energy_released_eV": {"HSE06": 3.81, "DD-r²SCAN": 4.21, "HISS": 4.15, "r²SCAN": 3.38}, "Marcus's_barrier_eV": {"HSE06": 1.18, "DD-r²SCAN": 1.46, "HISS": 1.31, "r²SCAN": 1.25}, "emitted_light_eV": {"HSE06": 2.33, "DD-r²SCAN": 2.69, "HISS": 2.6, "r²SCAN": 2.07}, "its_width_at_0_K_eV": {"HSE06": 0.61, "DD-r²SCAN": 0.62, "HISS": 0.63, "r²SCAN": 0.58}, "absorbed_light_that_frees_the_carrier_eV": {"HSE06": 4.97, "DD-r²SCAN": 5.44, "HISS": 5.45, "r²SCAN": 4.21}, "direct_multiphonon_cross_section_at_300_K_cm²": {"HSE06": "under 1e-24", "DD-r²SCAN": "under 1e-24", "HISS": "under 1e-24", "r²SCAN": "under 1e-24"}, "in_HSE06": {"coupling_eV_per_u½Å": 0.0001, "coupling_taken_at": "Ba_Hf–Y_Hf(-3)", "Sommerfeld_factor_at_300_K": 0.00016}}, "hole_capture": {"reaction": "Ba_Hf–Y_Hf(-3) + h⁺ → Ba_Hf–Y_Hf(-2)", "centre": "attractive", "energy_released_eV": {"HSE06": 1.91, "DD-r²SCAN": 2.37, "HISS": 2.42, "r²SCAN": 1.2}, "barrier_rests_on_an_extended_curve_in": "HSE06, DD-r²SCAN, HISS and r²SCAN", "barrier_on_the_curves_eV": {"r²SCAN": 0.08}, "Marcus's_barrier_eV": {"HSE06": 0.06, "DD-r²SCAN": 0.18, "HISS": 0.17, "r²SCAN": 0.0}, "emitted_light_eV": {"HSE06": 0.75, "DD-r²SCAN": 1.14, "HISS": 1.13, "r²SCAN": 0.38}, "its_width_at_0_K_eV": {"HSE06": 0.47, "DD-r²SCAN": 0.5, "HISS": 0.52}, "absorbed_light_that_frees_the_carrier_eV": {"HSE06": 3.39, "DD-r²SCAN": 3.89, "HISS": 3.98, "r²SCAN": 2.51}, "doubts_on_the_cross_section": "An attractive centre often captures much faster through its hydrogen-like states. A value over 1.4e-14 cm² passes what s-wave scattering allows at 300 K, so it only shows that the capture is very fast.", "direct_multiphonon_cross_section_at_300_K_cm²": {"HSE06": 1.4e-15, "DD-r²SCAN": 2.7e-17, "HISS": 3.1e-17, "r²SCAN": 1.7e-14}, "its_range_among_the_hybrids_in_decades": 1.7, "in_HSE06": {"coupling_eV_per_u½Å": 0.0068, "coupling_taken_at": "Ba_Hf–Y_Hf(-2)", "Sommerfeld_factor_at_300_K": 45.0, "coefficient_at_300_K_cm³_per_s": 9.5e-09, "cross_section_cm²": {"150 K": 1.3e-15, "450 K": 2.1e-15}, "its_activation_energy_near_300_K_eV": 0.02}}, "agreement_between_methods": {"the_level_lies": {"in the gap's lower half": "HSE06, DD-r²SCAN, HISS and r²SCAN"}, "the_lower_barrier_on_the_curves_is": {"the hole's": "HSE06, DD-r²SCAN, HISS and r²SCAN"}, "the_electron's_capture_is": {"inverted": "HSE06, DD-r²SCAN, HISS and r²SCAN"}, "the_hole's_capture_is": {"inverted": "HSE06, DD-r²SCAN, HISS and r²SCAN"}, "range_of_λ_among_the_hybrids_as_percent_of_its_mean": 8}, "atoms_in_HSE06": {"orbital_that_takes_the_carrier": "By Löwdin's projections at x = 0.5 and one k-point, which can make like atoms differ, it has 52% on O2 (mostly p), 28% on O9 (mostly p) and 6% on Ba1 (mostly p), and 2% on the half of the atoms that is furthest from the defect.", "bonds_and_near_distances_that_change_most_Å_from_-2_to_-3": ["O2–O9 2.06 → 2.35", "Hf2–O9 2.129 → 2.006", "O5–Ba1 3.317 → 3.431", "O4–Y1 2.210 → 2.300", "Hf1–O14 2.059 → 2.128", "Hf1–O2 2.071 → 2.003", "Hf1–O13 2.159 → 2.215"], "columns": "atom | place at x = 0, in Å from the defect's middle | move to x = 1, in Å | moments at x = 0 and 1, in μB | Bader charges likewise", "nearest_atoms": ["Ba1 | -1.36 1.26 0.20 | -0.07 0.02 0.00 | 0.06 0.00 | 1.57 1.53", "Y1 | 1.36 -1.26 -0.20 | 0.00 0.12 0.09 | 0.00 0.00 | 2.25 2.23", "O1 | -0.63 -2.06 -0.38 | 0.01 0.01 0.01 | 0.00 0.00 | -1.39 -1.40", "O2 | 0.91 0.68 0.63 | -0.06 0.12 -0.09 | 0.55 0.00 | -1.02 -1.38", "O3 | 2.04 -2.65 1.36 | -0.01 -0.01 0.00 | 0.00 0.00 | -1.42 -1.42", "O4 | 2.49 -2.74 -1.39 | -0.02 0.03 0.02 | 0.00 0.00 | -1.41 -1.41", "O5 | 0.45 -0.36 -2.06 | 0.04 -0.04 -0.03 | 0.00 0.00 | -1.38 -1.38", "O6 | 2.96 0.06 -1.21 | 0.02 0.01 0.00 | 0.00 0.00 | -1.42 -1.42", "O7 | -0.42 3.34 -0.43 | -0.03 0.03 0.01 | 0.00 0.00 | -1.34 -1.33", "O8 | -2.48 -0.17 -1.35 | -0.01 -0.01 -0.02 | 0.00 0.00 | -1.39 -1.39", "O9 | 2.58 0.01 1.61 | 0.14 -0.07 0.04 | 0.34 0.00 | -1.20 -1.39", "O10 | -2.87 -0.23 1.56 | -0.03 -0.01 0.01 | 0.00 0.00 | -1.39 -1.39", "O11 | -0.77 2.15 2.49 | 0.00 0.00 0.00 | 0.00 0.00 | -1.34 -1.35", "O12 | -2.81 2.63 -1.47 | -0.03 0.02 -0.02 | 0.01 0.00 | -1.40 -1.40", "Hf1 | 0.92 1.15 2.65 | 0.02 -0.03 -0.13 | 0.00 0.00 | 2.72 2.71", "Hf2 | 3.12 -1.57 2.94 | 0.02 0.02 0.00 | 0.02 0.00 | 2.75 2.74", "O13 | 1.99 0.04 4.16 | 0.00 0.00 -0.02 | 0.00 0.00 | -1.41 -1.41", "O14 | 1.57 2.59 3.97 | 0.01 -0.01 -0.03 | 0.00 0.00 | -1.40 -1.41"]}, "curves_in_HSE06": {"columns": "x | Q in u½Å | the cell's energy in eV above its own minimum, of Ba_Hf–Y_Hf(-2) | of Ba_Hf–Y_Hf(-3). Brackets mark a point that the curve leaves out, as one charge's electrons are changing their state there or before it, and a dash one that wasn't obtained.", "points": ["-1.48 | -4.65 | 2.618 | (7.513)", "-1.11 | -3.50 | 1.419 | 5.629", "-0.75 | -2.36 | 0.617 | 3.822", "-0.38 | -1.20 | 0.153 | 2.337", "0.00 | 0.00 | 0.000 | 1.204", "0.25 | 0.79 | 0.060 | 0.670", "0.50 | 1.57 | 0.235 | 0.295", "0.75 | 2.36 | 0.511 | 0.073", "1.00 | 3.14 | 0.870 | 0.000", "1.34 | 4.23 | (1.371) | 0.138", "1.72 | 5.41 | – | 0.599", "2.10 | 6.61 | – | 1.400", "2.50 | 7.86 | – | 2.601"]}, "host_crystal": {"primitive_cell_Å": ["5.1136 0.0000 -0.0068", "0.0000 5.1816 0.0000", "-0.8647 0.0000 5.2237"], "supercell_matrix": [[-1, 2, -1], [1, 2, 1], [2, -1, -1]], "nearest_image_Å": 12.4, "means_over_directions_in_r²SCAN": {"optical_permittivity": 4.55, "static_permittivity": 17.6, "mean_longitudinal_optical_phonon_meV": 83}, "masses_of_one_band_and_valley_in_HSE06": {"electron": {"density_of_states": 1.6, "harmonic_mean": 1.3}, "hole": {"density_of_states": 3.1, "harmonic_mean": 2.7}}}, "notes_on_the_results": {"notes_with_values_in_HSE06_unless_they_name_another_method": ["Ba_Hf–Y_Hf(-2) is never the lowest charge if another defect of the same atoms counts at -1 (a negative U), by at least 0.04 eV: -1 and -3 are equal at 1.88 eV from the valence band's edge.", "This Ba_Hf–Y_Hf(-3) lies 0.06 eV above the lowest that was found at that charge, and so is metastable. The level between the two charges' lowest states is at 1.84 eV from the valence band's edge.", "In the search for starts this pair at -3 lay above its separated parts at every Fermi level, so there it isn't bound, and would last only while they can't move."]}, "run_times": ["HSE06 relaxation and search for lower electronic states in our DFT code, 4 runs (144 atoms): 30 to 54 s each on one H100.", "HSE06 in our DFT code: both charges' relaxations, the points of both curves, and the searches for lower electronic states (144 atoms): 278 s on one H100.", "HSE06 relaxation of the perfect supercell, and band edges in the primitive cell, in our DFT code (144 atoms): 19 s on one H200.", "HSE06 electron–phonon couplings with the band edges in our DFT code (144 atoms): 179 s on one H100.", "DD-r²SCAN in our DFT code: both charges' relaxations, the points of both curves, and the searches for lower electronic states (144 atoms): 263 s on one H100.", "DD-r²SCAN relaxation of the perfect supercell, and band edges in the primitive cell, in our DFT code (144 atoms): 17 s on one H200.", "HISS in our DFT code: both charges' relaxations, the points of both curves, and the searches for lower electronic states (144 atoms): 358 s on one H100.", "HISS relaxation of the perfect supercell, and band edges in the primitive cell, in our DFT code (144 atoms): 49 s on one H200.", "r²SCAN in our DFT code: both charges' relaxations, the points of both curves, and the searches for lower electronic states (144 atoms): 1,185 s on 32 vCPUs (Intel Xeon 6975P-C).", "r²SCAN relaxation of the perfect supercell, and band edges in the primitive cell, in our DFT code (144 atoms): 20 s on 32 vCPUs (AMD EPYC)."]}